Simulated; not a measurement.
{"formula": "Ag3SnF7", "space_group": "Cm", "property": "band gap", "method": {"name": "HSE06, without phonons or spin–orbit coupling, but for the values that name the coupling", "program": "dft", "known_error": "In our tests on 80 compounds of Cu or Ag, HSE06 missed the measured gap by 0.35 eV on average, and was usually too narrow."}, "notes": ["The change that spin–orbit coupling makes to the gap is from HSE06 made self-consistent with it.", "Coordinates of k are in the reciprocal axes of the conventional cell."], "values": {"band_gap_eV": 2.88, "gap_type": "indirect", "valence_top_at": "zone-boundary point k = (1, 0, −0.5)", "conduction_bottom_at": "Γ", "least_direct_gap_eV": 2.94, "least_direct_gap_at": "Γ", "band_gap_with_spin_orbit_eV": 2.77, "least_direct_gap_with_spin_orbit_eV": 2.86}, "structure": {"cell": {"a": 7.939, "b": 7.881, "c": 5.92, "beta": 121.99}, "sites": [["Ag", "2a", 0, 0, 0], ["Ag", "4b", 0.0093, 0.2472, 0.3947], ["Sn", "2a", 0.4781, 0, 0.8682], ["F", "2a", 0.2142, 0, 0.4928], ["F", "2a", 0.3209, 0, 0.038], ["F", "2a", 0.637, 0, 0.6998], ["F", "4b", 0.178, 0.3436, 0.1707], ["F", "4b", 0.4046, 0.2462, 0.734]], "relaxed_in": "r²SCAN", "starting_structure": "a calculated one from the Alexandria database"}, "ground_state": {"method": "r²SCAN", "program": "dft", "energy_above_hull_meV_per_atom": 30, "band_gap_eV": 1.41, "band_gap_with_spin_orbit_eV": 1.31, "magnetic_order": "none"}, "run_times": {"this_property": ["HSE06 single point with band energies, 2 runs (11 atoms): 16 s (3×3×3 k-mesh, bands at 2 k-points) and 41 s (100 k-points, bands at 4 k-points) on 16 vCPUs (AMD EPYC).", "HSE06+SOC single point with band energies (11 atoms, 3×3×3 k-mesh, bands at 2 k-points): 2.2 min on 16 vCPUs (AMD EPYC).", "Together these used 50 vCPU-minutes."]}}